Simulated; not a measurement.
{"formula": "Y2(SO4)3", "space_group": "Pbcn", "property": "phonon spectrum", "method": {"name": "harmonic phonons by finite displacements in r²SCAN", "program": "Our DFT code for the forces and phonopy 4.13 for the interpolation, with our own scripts for the force constants and sums", "known_error": "In our tests of r²SCAN, 11 of 136 crystals with a measured structure had an imaginary mode, and in 7 crystals whose lowest mode was at 20i to 73i cm⁻¹, VASP's lay within 9 cm⁻¹ of it."}, "notes": ["The force constants are from frozen waves at 8 distinct wavevectors, on a superlattice that is at least 18 Å across.", "The LO–TO splitting is from Born charges and ε∞ found by perturbation theory in our DFT code with r²SCAN.", "The zone's boundary is listed only where a wave doubles the cell.", "The dispersion's lines are in the reciprocal axes of the conventional cell, and run from Γ up to the wave that doubles the primitive cell. A point with * is interpolated, which is least sure for the lowest branches, and can make a real mode imaginary. At ζ = 0 the longitudinal modes have their shift for that direction. Only the lowest and the highest modes are listed, and … stands for the rest.", "A negative frequency is an imaginary one.", "Wavevectors q are in the reciprocal axes of the conventional cell.", "The remaining notes are on the crystal's structure and ground state.", "The gap in r²SCAN is typically 20 to 30% too narrow, by our tests."], "caution": "Some of these results are doubtful; see the notes after them.", "values": {"has_imaginary_modes": true, "most_imaginary_frequency_cm-1": -20, "most_imaginary_at": "q = (1/2, 1/2, 0)", "highest_frequency_cm-1": 1274, "optical_frequencies_at_gamma_cm-1": [7, 30, 46, 48, 48, 50, 50, 53, 54, 60, 61, 66, 68, 69, 75, 77, 78, 81, 81, 83, 84, 86, 91, 92, 94, 97, 98, 101, 102, 107, 108, 108, 112, 113, 114, 114, 115, 116, 116, 118, 119, 121, 123, 126, 127, 130, 137, 138, 139, 143, 144, 146, 149, 149, 150, 153, 156, 184, 185, 192, 193, 202, 207, 207, 210, 212, 213, 214, 220, 220, 222, 228, 230, 241, 242, 242, 244, 245, 248, 249, 250, 251, 252, 255, 258, 259, 259, 262, 262, 263, 264, 265, 271, 417, 418, 427, 429, 430, 431, 431, 433, 434, 436, 436, 437, 437, 438, 438, 439, 440, 440, 441, 441, 442, 444, 444, 446, 599, 599, 601, 601, 602, 602, 603, 603, 603, 603, 611, 612, 612, 613, 615, 616, 616, 616, 617, 617, 618, 620, 623, 623, 640, 640, 643, 644, 645, 649, 649, 651, 652, 653, 654, 654, 1065, 1067, 1067, 1067, 1067, 1068, 1069, 1070, 1077, 1077, 1078, 1081, 1110, 1111, 1111, 1111, 1111, 1113, 1113, 1114, 1114, 1115, 1116, 1118, 1119, 1119, 1120, 1121, 1123, 1124, 1125, 1125, 1126, 1126, 1127, 1133, 1133, 1135, 1135, 1136, 1136, 1218, 1232, 1255, 1256, 1262, 1262, 1274], "frequencies_at_zone_boundary_cm-1": {"q = (1/2, 1/2, 0)": [-20, -20, 26, 26, 47, 47, 53, 53, 59, 59, 61, 61, 62, 62, 67, 67, 68, 68, 83, 83, 86, 86, 88, 88, 94, 94, 95, 95, 96, 96, 99, 99, 107, 107, 111, 111, 119, 119, 121, 121, 122, 122, 124, 124, 135, 135, 141, 141, 143, 143, 151, 151, 156, 156, 159, 159, 159, 159, 165, 165, 169, 169, 170, 170, 173, 173, 179, 179, 181, 181, 181, 181, 228, 228, 233, 233, 241, 241, 244, 244, 246, 246, 250, 250, 252, 252, 259, 259, 264, 264, 268, 268, 294, 294, 303, 303, 417, 417, 428, 428, 432, 432, 432, 432, 434, 434, 435, 435, 438, 438, 439, 439, 441, 441, 442, 442, 443, 443, 447, 447, 599, 599, 601, 601, 601, 601, 604, 604, 607, 607, 612, 612, 613, 613, 614, 614, 615, 615, 616, 616, 621, 621, 622, 622, 643, 643, 643, 643, 647, 647, 648, 648, 652, 652, 653, 653, 1066, 1066, 1067, 1067, 1067, 1067, 1070, 1070, 1077, 1077, 1079, 1079, 1112, 1112, 1112, 1112, 1113, 1113, 1116, 1116, 1117, 1117, 1118, 1118, 1118, 1118, 1120, 1120, 1123, 1123, 1125, 1125, 1125, 1125, 1127, 1127, 1136, 1136, 1136, 1136, 1243, 1243, 1244, 1244, 1263, 1263, 1263, 1263], "q = (0, 1/2, 0)": [5, 5, 32, 32, 43, 43, 45, 45, 57, 57, 59, 59, 61, 61, 64, 64, 75, 75, 81, 81, 84, 84, 86, 86, 88, 88, 96, 96, 96, 96, 99, 99, 101, 101, 114, 114, 118, 118, 119, 119, 123, 123, 126, 126, 131, 131, 132, 132, 141, 141, 148, 148, 149, 149, 154, 154, 160, 160, 163, 163, 165, 165, 173, 173, 175, 175, 179, 179, 207, 207, 208, 208, 225, 225, 226, 226, 239, 239, 243, 243, 246, 246, 250, 250, 252, 252, 257, 257, 264, 264, 272, 272, 275, 275, 312, 312, 417, 417, 428, 428, 430, 430, 432, 432, 434, 434, 436, 436, 439, 439, 439, 439, 440, 440, 441, 441, 443, 443, 446, 446, 599, 599, 601, 601, 602, 602, 603, 603, 607, 607, 611, 611, 613, 613, 613, 613, 616, 616, 616, 616, 620, 620, 623, 623, 641, 641, 644, 644, 646, 646, 650, 650, 652, 652, 653, 653, 1066, 1066, 1067, 1067, 1067, 1067, 1070, 1070, 1077, 1077, 1079, 1079, 1110, 1110, 1113, 1113, 1113, 1113, 1114, 1114, 1116, 1116, 1117, 1117, 1119, 1119, 1122, 1122, 1123, 1123, 1124, 1124, 1126, 1126, 1128, 1128, 1135, 1135, 1136, 1136, 1244, 1244, 1245, 1245, 1261, 1261, 1264, 1264], "q = (1/2, 0, 0)": [22, 22, 29, 29, 35, 35, 43, 43, 53, 53, 55, 55, 66, 66, 67, 67, 76, 76, 76, 76, 82, 82, 84, 84, 85, 85, 89, 89, 95, 95, 98, 98, 104, 104, 105, 105, 116, 116, 118, 118, 119, 119, 124, 124, 127, 127, 130, 130, 143, 143, 144, 144, 147, 147, 148, 148, 157, 157, 162, 162, 164, 164, 171, 171, 205, 205, 207, 207, 209, 209, 216, 216, 222, 222, 232, 232, 235, 235, 244, 244, 248, 248, 249, 249, 258, 258, 258, 258, 262, 262, 262, 262, 265, 265, 306, 306, 418, 418, 428, 428, 430, 430, 433, 433, 435, 435, 436, 436, 437, 437, 438, 438, 441, 441, 441, 441, 444, 444, 444, 444, 599, 599, 601, 601, 602, 602, 602, 602, 603, 603, 612, 612, 613, 613, 615, 615, 616, 616, 617, 617, 620, 620, 621, 621, 642, 642, 644, 644, 647, 647, 650, 650, 653, 653, 654, 654, 1066, 1066, 1067, 1067, 1067, 1067, 1070, 1070, 1077, 1077, 1080, 1080, 1111, 1111, 1112, 1112, 1112, 1112, 1114, 1114, 1115, 1115, 1118, 1118, 1120, 1120, 1121, 1121, 1124, 1124, 1125, 1125, 1130, 1130, 1130, 1130, 1135, 1135, 1136, 1136, 1212, 1212, 1256, 1256, 1261, 1261, 1274, 1274], "q = (1/2, 0, 1/2)": [25, 25, 25, 25, 47, 47, 47, 47, 60, 60, 60, 60, 68, 68, 68, 68, 72, 72, 72, 72, 86, 86, 86, 86, 95, 95, 95, 95, 100, 100, 100, 100, 108, 108, 108, 108, 114, 114, 114, 114, 129, 129, 129, 129, 140, 140, 140, 140, 145, 145, 145, 145, 158, 158, 158, 158, 163, 163, 163, 163, 168, 168, 168, 168, 176, 176, 176, 176, 183, 183, 183, 183, 234, 234, 234, 234, 240, 240, 240, 240, 246, 246, 246, 246, 256, 256, 256, 256, 262, 262, 262, 262, 302, 302, 302, 302, 424, 424, 424, 424, 430, 430, 430, 430, 436, 436, 436, 436, 438, 438, 438, 438, 440, 440, 440, 440, 444, 444, 444, 444, 601, 601, 601, 601, 604, 604, 604, 604, 608, 608, 608, 608, 614, 614, 614, 614, 616, 616, 616, 616, 621, 621, 621, 621, 643, 643, 643, 643, 649, 649, 649, 649, 652, 652, 652, 652, 1066, 1066, 1066, 1066, 1069, 1069, 1069, 1069, 1078, 1078, 1078, 1078, 1112, 1112, 1112, 1112, 1116, 1116, 1116, 1116, 1118, 1118, 1118, 1118, 1120, 1120, 1120, 1120, 1122, 1122, 1122, 1122, 1126, 1126, 1126, 1126, 1135, 1135, 1135, 1135, 1242, 1242, 1242, 1242, 1263, 1263, 1263, 1263], "q = (0, 0, 1/2)": [27, 27, 44, 44, 46, 46, 49, 49, 56, 56, 57, 57, 61, 61, 68, 68, 70, 70, 71, 71, 82, 82, 88, 88, 93, 93, 97, 97, 99, 99, 104, 104, 104, 104, 108, 108, 111, 111, 112, 112, 117, 117, 129, 129, 132, 132, 137, 137, 142, 142, 148, 148, 153, 153, 158, 158, 163, 163, 165, 165, 168, 168, 169, 169, 170, 170, 172, 172, 211, 211, 216, 216, 223, 223, 226, 226, 238, 238, 243, 243, 246, 246, 247, 247, 255, 255, 255, 255, 261, 261, 268, 268, 281, 281, 310, 310, 424, 424, 425, 425, 429, 429, 432, 432, 437, 437, 437, 437, 438, 438, 438, 438, 440, 440, 440, 440, 443, 443, 445, 445, 601, 601, 602, 602, 603, 603, 604, 604, 608, 608, 609, 609, 612, 612, 614, 614, 615, 615, 616, 616, 622, 622, 622, 622, 643, 643, 643, 643, 649, 649, 650, 650, 651, 651, 652, 652, 1066, 1066, 1067, 1067, 1068, 1068, 1069, 1069, 1077, 1077, 1079, 1079, 1109, 1109, 1113, 1113, 1113, 1113, 1117, 1117, 1118, 1118, 1120, 1120, 1121, 1121, 1121, 1121, 1123, 1123, 1123, 1123, 1127, 1127, 1129, 1129, 1132, 1132, 1133, 1133, 1241, 1241, 1248, 1248, 1253, 1253, 1267, 1267], "q = (1/2, 1/2, 1/2)": [35, 35, 35, 35, 44, 44, 44, 44, 52, 52, 52, 52, 60, 60, 60, 60, 75, 75, 75, 75, 79, 79, 79, 79, 92, 92, 92, 92, 101, 101, 101, 101, 104, 104, 104, 104, 110, 110, 110, 110, 124, 124, 124, 124, 131, 131, 131, 131, 140, 140, 140, 140, 148, 148, 148, 148, 162, 162, 162, 162, 168, 168, 168, 168, 205, 205, 205, 205, 214, 214, 214, 214, 228, 228, 228, 228, 238, 238, 238, 238, 254, 254, 254, 254, 258, 258, 258, 258, 264, 264, 264, 264, 273, 273, 273, 273, 424, 424, 424, 424, 429, 429, 429, 429, 436, 436, 436, 436, 439, 439, 439, 439, 441, 441, 441, 441, 445, 445, 445, 445, 602, 602, 602, 602, 603, 603, 603, 603, 609, 609, 609, 609, 613, 613, 613, 613, 616, 616, 616, 616, 622, 622, 622, 622, 643, 643, 643, 643, 649, 649, 649, 649, 652, 652, 652, 652, 1067, 1067, 1067, 1067, 1068, 1068, 1068, 1068, 1078, 1078, 1078, 1078, 1112, 1112, 1112, 1112, 1115, 1115, 1115, 1115, 1117, 1117, 1117, 1117, 1122, 1122, 1122, 1122, 1124, 1124, 1124, 1124, 1127, 1127, 1127, 1127, 1133, 1133, 1133, 1133, 1251, 1251, 1251, 1251, 1255, 1255, 1255, 1255], "q = (0, 1/2, 1/2)": [37, 37, 37, 37, 48, 48, 48, 48, 58, 58, 58, 58, 62, 62, 62, 62, 66, 66, 66, 66, 80, 80, 80, 80, 88, 88, 88, 88, 97, 97, 97, 97, 105, 105, 105, 105, 109, 109, 109, 109, 120, 120, 120, 120, 127, 127, 127, 127, 137, 137, 137, 137, 147, 147, 147, 147, 150, 150, 150, 150, 191, 191, 191, 191, 206, 206, 206, 206, 216, 216, 216, 216, 236, 236, 236, 236, 240, 240, 240, 240, 252, 252, 252, 252, 256, 256, 256, 256, 262, 262, 262, 262, 265, 265, 265, 265, 424, 424, 424, 424, 429, 429, 429, 429, 436, 436, 436, 436, 439, 439, 439, 439, 440, 440, 440, 440, 445, 445, 445, 445, 602, 602, 602, 602, 604, 604, 604, 604, 608, 608, 608, 608, 612, 612, 612, 612, 616, 616, 616, 616, 622, 622, 622, 622, 644, 644, 644, 644, 648, 648, 648, 648, 652, 652, 652, 652, 1067, 1067, 1067, 1067, 1069, 1069, 1069, 1069, 1078, 1078, 1078, 1078, 1110, 1110, 1110, 1110, 1115, 1115, 1115, 1115, 1118, 1118, 1118, 1118, 1123, 1123, 1123, 1123, 1124, 1124, 1124, 1124, 1126, 1126, 1126, 1126, 1132, 1132, 1132, 1132, 1250, 1250, 1250, 1250, 1255, 1255, 1255, 1255]}, "dispersion_cm-1": {"(ζ, 0, 0)": {"ζ = 0": [0, 0, 0, 7, 30, 46, 48, 48, 50, 50, 53, 54, 60, 61, 66, 68, 69, "…", 1255, 1256, 1261, 1262, 1274, 1274], "ζ = 1/12*": [-3, 5, 9, 11, 30, 46, 47, 48, 50, 51, 53, 54, 61, 61, 66, "…", 1255, 1256, 1261, 1262, 1274, 1274], "ζ = 1/4*": [9, 15, 21, 25, 28, 43, 43, 48, 49, 51, 58, 59, 60, 63, 66, 67, "…", 1255, 1256, 1261, 1262, 1274, 1274], "ζ = 1/2": [22, 22, 29, 29, 35, 35, 43, 43, 53, 53, 55, 55, 66, 66, 67, 67, 76, 76, 76, 76, 82, 82, 84, 84, 85, 85, 89, 89, 95, 95, "…", 1136, 1136, 1212, 1212, 1256, 1256, 1261, 1261, 1274, 1274]}, "(0, ζ, 0)": {"ζ = 0": [0, 0, 0, 7, 30, 46, 48, 48, 50, 50, 53, 54, 60, 61, 66, 68, 69, "…", 1256, 1258, 1262, 1263, 1274], "ζ = 1/4*": [15, 17, 20, 27, 39, 44, 45, 48, 50, 51, 54, 54, 59, 66, 69, "…", 1256, 1259, 1261, 1262, 1270], "ζ = 5/12*": [-8, 14, 29, 36, 39, 45, 46, 47, 51, 58, 58, 59, 63, 64, 65, "…", 1250, 1260, 1261, 1262, 1266], "ζ = 1/2": [5, 5, 32, 32, 43, 43, 45, 45, 57, 57, 59, 59, 61, 61, 64, 64, 75, 75, 81, 81, 84, 84, 86, 86, 88, 88, 96, 96, 97, 97, "…", 1136, 1136, 1244, 1244, 1245, 1245, 1261, 1261, 1264, 1264]}, "(0, 0, ζ)": {"ζ = 0": [0, 0, 0, 7, 30, 46, 48, 48, 50, 50, 53, 54, 60, 61, 66, 68, 70, "…", 1255, 1256, 1261, 1262, 1274], "ζ = 1/4*": [19, 22, 28, 39, 40, 44, 50, 51, 51, 52, 55, 56, 59, 62, 66, "…", 1253, 1255, 1258, 1263, 1271], "ζ = 1/2": [27, 27, 44, 44, 46, 46, 49, 49, 56, 56, 57, 57, 61, 61, 68, 68, 70, 70, 71, 71, 82, 82, 88, 88, 93, 93, 97, 97, 99, 99, "…", 1133, 1133, 1241, 1241, 1248, 1248, 1253, 1253, 1267, 1267]}}, "density_of_states": {"bin_width_cm-1": 100, "percent_of_modes": [15, 18, 13, 0, 12, 0, 17, 0, 0, 0, 6, 14, 4], "percent_imaginary": 0.1}, "mean_frequency_cm-1": null, "zero_point_energy_meV_per_atom": null, "vibrational_entropy_J_per_K_mol_atoms": null, "isochoric_heat_capacity_J_per_K_mol_atoms": null}, "structure": {"cell": {"a": 12.822, "b": 9.248, "c": 9.335}, "sites": [["Y", "8d", 0.1177, 0.2494, 0.037], ["S", "4c", 0, 0.9667, 0.25], ["S", "8d", 0.1459, 0.3943, 0.3871], ["O", "8d", 0.0413, 0.3377, 0.4203], ["O", "8d", 0.0574, 0.1255, 0.8512], ["O", "8d", 0.0751, 0.058, 0.1722], ["O", "8d", 0.1472, 0.4477, 0.9057], ["O", "8d", 0.1733, 0.3595, 0.2378], ["O", "8d", 0.222, 0.3279, 0.4853]], "relaxed_in": "r²SCAN", "starting_structure": "a calculated one from the Materials Project"}, "ground_state": {"method": "r²SCAN", "program": "our DFT code", "energy_above_hull_meV_per_atom": 0, "magnetic_order": "none"}, "notes_on_the_results": {"notes": ["There are imaginary modes at 1 of the 8 wavevectors that were calculated. The lowest calculated mode is 20i cm⁻¹ at q = (1/2, 1/2, 0). It has 80% of its kinetic energy on O and 13% on Y. O moves furthest. So the crystal would probably distort at 0 K, unless zero-point motion prevents it. Heat can make such a structure stable, which harmonic phonons can't show.", "The optical frequencies at Γ are without the shift of the longitudinal modes, which takes none above the highest.", "The sums over the modes don't count as values, since they need every mode to be real. With every imaginary mode taken as a real one of the same size, the sums over the zone give a mean frequency of 497 cm⁻¹, a zero-point energy of 92.4 meV per atom, and at 298 K an entropy of 20.2 and a heat capacity of 16.1 J/(K·mol of atoms). The lowest gap in the spectrum runs from 337 to 417 cm⁻¹."]}, "run_times": {"this_property": ["Our DFT code, r²SCAN single point, 235 runs: from 13 s (68 atoms, 16 k-points) to 2.0 min (136 atoms, 2×2×2 k-mesh) on 16 vCPUs, summing to 4.3 h.", "Our DFT code, r²SCAN DFPT permittivity and Born charges with their ground state (68 atoms, 8 k-points, further k-points of its own for the field's response): 62 s on 16 vCPUs (Intel Xeon).", "phonopy, phonon spectrum and thermal properties from given force constants (68 atoms): 51 s on 4 vCPUs (Intel Xeon).", "phonopy, phonon density of states from given force constants (68 atoms): 3 s on 4 vCPUs (Intel Xeon).", "phonopy, phonon dispersion from given force constants (68 atoms): 4 s on 4 vCPUs (Intel Xeon).", "Together these used 69 vCPU-hours."]}}